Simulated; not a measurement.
{"material": "amorphous SiO₂/largely crystalline HfO₂ with an oxide layer of 75% Ba and 25% La", "family": "dipole layers between amorphous silica and largely crystalline hafnia", "design": {"dopant": "Ba", "codopant": "La", "share": 25}, "added_cations_1e14_per_cm2": {"Ba": 5.44, "La": 1.81}, "method": "Learned potentials made this structure. NEP89 quenched the two films, and PET-MAD relaxed them, and then, with every mass set to 25 u, melted the middle of the stack at 5000 K, held it at 3200 K for 4.5 ps, cooled it to 1400 K in 9 ps and then to 100 K, and relaxed it. r²SCAN at 500 eV (PAW, Γ point, dipole correction) then relaxed it for up to 12 steps, towards 0.12 eV/Å. Atoms tagged 0 stayed where the potentials put them, and those tagged 2 moved as one body. The undoped stacks' and crystalline oxides' values were calculated beforehand in the DFT code, with the same PAW files. A threshold shift is the vacuum step of a blank, which is the same stack with a layer of HfO₂, less this stack's.", "check_against_measurements": "This method missed its check: for six elements, differences between mean shifts were 0.32 V off, where 0.25 was allowed and predicting no change gives 0.44. That supports a large change's direction, and not its size. The other quantities are unchecked. No measured shift was compared for Ba.", "limits": "There is no silicon channel, gate metal or fixed charge, and the layer was put at the interface by hand. The potentials have no explicit long-range electrostatics. PET-MAD's energies favour large dipoles more than r²SCAN's do, so it probably exaggerates differences between layers. The slab's free faces can set its gap. The melt's height is fixed by an assumed volume for each oxide, which the added thickness mostly repeats.", "note": "This is one small glass. Its step scatters from glass to glass by 0.6 to 1.2 V, depending on the layer, so only the mean of many is a prediction. A state's shares are as the DFT code divides it among the atoms, and another division would give other shares.", "zero_of_the_shifts": "The blank only adds HfO₂ to HfO₂, which should shift nothing, yet its vacuum step lies 0.26 ± 0.05 V from that of the stack with no layer, for an unknown cause. So the zero of these shifts is unsure by about that much, and those from the blank were mostly more negative than the measured ones.", "threshold_shift_of_all_cells_V": {"mean": -1.266, "standard_error": 0.076, "cells": 128, "mean_from_the_stack_with_no_layer": -1.001}, "r2SCAN": {"vacuum_step_hafnia_less_silica_eV": 0.247, "slab_gap_eV": 3.573, "highest_filled_state_shares": {"O": 0.95, "Si": 0.0, "Hf": 0.05, "Ba": 0.0, "La": 0.0}, "lowest_empty_state_shares": {"O": 0.63, "Si": 0.16, "Hf": 0.0, "Ba": 0.13, "La": 0.08}, "threshold_shift_V": -1.014, "largest_force_left_eV_per_angstrom": 0.092, "dopants": {"Ba": {"effective_coordination_number": 6.18, "oxygen_bond_angstrom": 2.749, "share_of_its_oxygens_on_Si": 0.68, "share_of_its_oxygens_on_Hf": 0.43}, "La": {"effective_coordination_number": 4.75, "oxygen_bond_angstrom": 2.393, "share_of_its_oxygens_on_Si": 0.4, "share_of_its_oxygens_on_Hf": 0.7}}, "Si_O_Si_bridges": 42, "oxygens_on_one_Si": 12, "O_O_bonds": 0}, "structure_from_the_learned_potentials": {"cell_angstrom": [10.5, 10.5, 30.0], "elements": "O Si Si O O Si Si O O Si O O O O O O Si Si O O O O O Si O O O O O Si O O Si Si Si O O O O O Si O Si O O Si O Si O O O O O O Si Si Si O Si O Si O O O O O Si Si Si O O O O O Hf O O O O O Hf O Hf O Hf O O O O Hf O O O O O Hf O Hf Hf O Hf O O Hf Hf O O O O Hf O O Hf O O Hf Hf O Hf Hf O Hf Hf O O O Hf O O O O Hf O Hf O O Hf Hf O O O O O O Ba Ba Ba O Ba O O La O O O O O La Ba Ba O", "tags": "10001001011011011111001100001111101001110010110010011001110010110010011122221221212122121122222112222121121211221221121211111121211221122211111111111111111111111", "positions_angstrom": [[7.683, 10.049, 16.341], [0.858, 0.258, 6.739], [0.683, 7.931, 6.392], [0.767, 7.976, 8.022], [7.544, 2.842, 13.566], [5.648, 7.048, 6.646], [1.409, 3.101, 6.805], [4.813, 6.183, 12.961], [6.904, 7.275, 5.594], [0.758, 4.82, 14.258], [10.493, 9.378, 12.58], [8.52, 2.298, 8.267], [3.531, 2.034, 10.39], [5.518, 0.512, 11.649], [2.857, 6.079, 8.111], [1.446, 0.675, 14.163], [9.288, 9.992, 16.514], [5.124, 1.843, 10.8], [9.289, 7.266, 11.465], [1.888, 8.696, 10.252], [10.346, 3.455, 6.546], [1.143, 9.414, 5.858], [10.231, 3.62, 14.939], [9.394, 8.937, 11.419], [4.306, 6.373, 5.99], [8.108, 4.556, 7.045], [7.948, 8.412, 7.678], [8.141, 2.042, 5.794], [7.877, 9.537, 11.748], [7.42, 2.478, 9.421], [8.084, 4.765, 11.815], [2.424, 4.579, 10.298], [5.273, 6.917, 11.64], [8.178, 8.204, 6.058], [6.293, 9.624, 11.262], [1.36, 10.481, 8.262], [1.685, 6.778, 5.864], [0.818, 4.618, 12.707], [6.353, 9.412, 9.666], [1.781, 8.585, 14.593], [8.206, 0.493, 6.347], [6.148, 6.028, 7.794], [7.316, 3.311, 12.084], [6.993, 0.261, 7.442], [10.276, 4.755, 17.221], [0.722, 9.722, 14.117], [1.627, 2.932, 8.392], [8.802, 3.104, 6.871], [9.922, 9.45, 9.963], [5.395, 8.51, 7.375], [6.852, 3.969, 9.297], [8.091, 2.35, 10.925], [4.267, 6.486, 10.383], [9.749, 0.4, 6.862], [2.838, 5.842, 6.517], [2.865, 3.209, 9.449], [8.215, 6.136, 10.932], [6.74, 6.74, 11.018], [6.639, 9.308, 8.111], [1.596, 1.596, 6.171], [9.448, 4.866, 15.839], [2.412, 4.269, 6.232], [5.264, 8.532, 11.891], [6.03, 1.65, 9.457], [9.667, 7.594, 5.868], [8.064, 9.692, 5.353], [3.552, 5.433, 9.4], [0.899, 9.18, 9.113], [7.376, 5.182, 8.363], [8.473, 5.91, 9.338], [7.869, 4.938, 15.906], [4.167, 4.008, 8.801], [4.469, 6.527, 22.836], [4.139, 8.276, 24.647], [2.99, 10.027, 24.221], [6.948, 4.777, 24.6], [0.586, 4.811, 20.927], [9.392, 8.28, 24.644], [6.99, 10.03, 22.641], [0.602, 1.274, 20.999], [0.327, 1.277, 23.114], [5.906, 6.6, 18.927], [5.583, 4.776, 23.122], [8.608, 10.035, 19.079], [2.993, 3.027, 24.218], [1.696, 4.782, 24.597], [0.641, 2.955, 19.052], [6.996, 6.521, 22.639], [5.826, 4.766, 20.885], [7.193, 10.027, 20.53], [4.466, 3.027, 22.828], [4.465, 10.03, 22.836], [9.718, 6.531, 22.831], [1.694, 1.277, 24.587], [9.391, 4.782, 24.647], [1.994, 10.033, 20.518], [3.14, 1.244, 20.65], [8.246, 6.527, 24.224], [5.582, 1.279, 23.126], [9.389, 1.273, 24.642], [8.245, 3.028, 24.229], [5.829, 9.996, 18.994], [1.741, 3.031, 22.634], [2.025, 3.003, 20.524], [4.534, 4.738, 19.082], [6.997, 3.028, 22.643], [5.816, 1.304, 20.901], [9.717, 3.031, 22.839], [8.341, 1.31, 20.787], [9.803, 1.226, 19.34], [9.711, 10.027, 22.826], [6.95, 8.277, 24.593], [9.824, 4.76, 19.267], [1.741, 10.024, 22.634], [1.746, 6.527, 22.634], [7.2, 3.03, 20.479], [7.227, 6.507, 20.5], [4.136, 1.282, 24.647], [4.57, 8.292, 19.237], [2.993, 6.526, 24.222], [8.354, 4.757, 20.71], [4.565, 1.279, 19.121], [1.994, 6.536, 20.541], [5.816, 8.263, 20.957], [0.632, 10.036, 19.088], [3.323, 2.994, 18.872], [0.332, 4.781, 23.12], [3.138, 8.318, 20.704], [1.698, 8.279, 24.591], [8.619, 2.996, 18.886], [4.11, 4.966, 17.059], [8.245, 10.026, 24.223], [6.947, 1.281, 24.602], [9.828, 8.308, 19.293], [8.336, 8.243, 20.748], [4.138, 4.773, 24.642], [0.331, 8.281, 23.116], [5.579, 8.278, 23.122], [0.757, 6.591, 18.925], [5.891, 3.004, 18.868], [3.118, 4.76, 20.64], [9.844, 0.937, 17.146], [0.604, 8.241, 20.98], [4.464, 1.252, 16.959], [10.309, 2.128, 12.703], [7.286, 2.051, 16.635], [1.913, 7.12, 12.077], [10.281, 6.009, 14.922], [7.207, 7.493, 16.779], [9.868, 9.867, 14.986], [3.285, 10.021, 18.747], [2.312, 6.469, 16.884], [8.665, 6.52, 18.917], [3.35, 6.558, 18.967], [9.739, 8.572, 17.218], [4.241, 8.128, 16.998], [2.176, 4.827, 15.046], [3.325, 9.981, 16.337], [5.073, 4.481, 14.686], [1.618, 2.636, 16.734], [5.69, 3.143, 11.671]]}, "structure_after_r2SCAN": {"cell_angstrom": [10.5, 10.5, 30.0], "elements": "O Si Si O O Si Si O O Si O O O O O O Si Si O O O O O Si O O O O O Si O O Si Si Si O O O O O Si O Si O O Si O Si O O O O O O Si Si Si O Si O Si O O O O O Si Si Si O O O O O Hf O O O O O Hf O Hf O Hf O O O O Hf O O O O O Hf O Hf Hf O Hf O O Hf Hf O O O O Hf O O Hf O O Hf Hf O Hf Hf O Hf Hf O O O Hf O O O O Hf O Hf O O Hf Hf O O O O O O Ba Ba Ba O Ba O O La O O O O O La Ba Ba O", "tags": "10001001011011011111001100001111101001110010110010011001110010110010011122221221212122121122222112222121121211221221121211111121211221122211111111111111111111111", "positions_angstrom": [[7.041, 10.03, 15.606], [0.858, 0.258, 6.739], [0.683, 7.931, 6.392], [0.767, 7.976, 8.022], [7.375, 2.574, 13.434], [5.648, 7.048, 6.646], [1.409, 3.101, 6.805], [4.443, 6.261, 12.866], [6.904, 7.275, 5.594], [0.232, 4.625, 13.691], [10.465, 9.271, 12.407], [8.52, 2.298, 8.267], [3.458, 2.006, 10.358], [5.483, 0.529, 11.589], [2.857, 6.079, 8.111], [1.352, 0.365, 14.169], [8.609, 10.0, 15.983], [5.058, 1.835, 10.721], [9.207, 7.206, 11.436], [1.868, 8.699, 10.259], [10.346, 3.455, 6.546], [1.143, 9.414, 5.858], [9.773, 3.502, 14.539], [9.324, 8.854, 11.31], [4.306, 6.373, 5.99], [8.108, 4.556, 7.045], [7.948, 8.412, 7.678], [8.141, 2.042, 5.794], [7.856, 9.54, 11.688], [7.354, 2.457, 9.368], [7.941, 4.684, 11.828], [2.461, 4.607, 10.308], [5.139, 6.96, 11.636], [8.178, 8.204, 6.058], [6.264, 9.633, 11.247], [1.36, 10.481, 8.262], [1.685, 6.778, 5.864], [0.338, 4.247, 12.174], [6.328, 9.399, 9.654], [1.308, 8.268, 14.536], [8.206, 0.493, 6.347], [6.148, 6.028, 7.794], [7.179, 3.242, 12.038], [6.993, 0.261, 7.442], [9.732, 4.893, 16.668], [0.44, 9.521, 14.017], [1.627, 2.932, 8.392], [8.802, 3.104, 6.871], [9.869, 9.389, 9.869], [5.395, 8.51, 7.375], [6.852, 3.969, 9.297], [7.955, 2.277, 10.874], [4.288, 6.555, 10.267], [9.749, 0.4, 6.862], [2.838, 5.842, 6.517], [2.841, 3.224, 9.458], [8.106, 6.07, 10.99], [6.655, 6.708, 11.172], [6.639, 9.308, 8.111], [1.596, 1.596, 6.171], [8.928, 4.83, 15.276], [2.412, 4.269, 6.232], [5.228, 8.574, 11.904], [5.935, 1.666, 9.355], [9.667, 7.594, 5.868], [8.064, 9.692, 5.353], [3.581, 5.439, 9.379], [0.899, 9.18, 9.113], [7.376, 5.182, 8.363], [8.386, 5.934, 9.383], [7.348, 4.888, 15.344], [4.154, 3.996, 8.789], [3.741, 6.57, 22.278], [3.411, 8.319, 24.089], [2.262, 10.07, 23.663], [6.22, 4.82, 24.043], [-0.123, 4.856, 20.356], [8.664, 8.323, 24.086], [6.262, 10.073, 22.084], [-0.105, 1.319, 20.441], [-0.402, 1.32, 22.557], [5.225, 6.6, 18.399], [4.855, 4.819, 22.565], [7.894, 10.074, 18.51], [2.265, 3.069, 23.661], [0.967, 4.825, 24.039], [-0.032, 2.983, 18.488], [6.268, 6.564, 22.082], [5.127, 4.814, 20.36], [6.49, 10.063, 19.971], [3.738, 3.07, 22.27], [3.737, 10.072, 22.279], [8.989, 6.573, 22.274], [0.966, 1.32, 24.029], [8.663, 4.825, 24.09], [1.297, 10.086, 19.951], [2.439, 1.274, 20.111], [7.518, 6.57, 23.666], [4.853, 1.322, 22.568], [8.661, 1.316, 24.085], [7.516, 3.071, 23.672], [5.159, 10.051, 18.404], [1.013, 3.074, 22.077], [1.319, 3.046, 19.995], [3.845, 4.796, 18.612], [6.268, 3.07, 22.085], [5.112, 1.339, 20.345], [8.989, 3.074, 22.281], [7.637, 1.352, 20.224], [9.103, 1.264, 18.799], [8.983, 10.07, 22.268], [6.222, 8.32, 24.035], [9.14, 4.804, 18.709], [1.013, 10.067, 22.076], [1.017, 6.569, 22.077], [6.52, 3.086, 19.944], [6.537, 6.544, 19.964], [3.407, 1.324, 24.089], [3.888, 8.334, 18.67], [2.265, 6.569, 23.664], [7.667, 4.8, 20.163], [3.898, 1.335, 18.614], [1.291, 6.601, 19.999], [5.117, 8.313, 20.384], [-0.076, 10.073, 18.534], [2.654, 3.033, 18.383], [-0.396, 4.824, 22.562], [2.431, 8.395, 20.118], [0.97, 8.322, 24.034], [7.953, 3.056, 18.337], [3.403, 4.963, 16.578], [7.516, 10.069, 23.665], [6.219, 1.324, 24.044], [9.127, 8.345, 18.759], [7.638, 8.287, 20.197], [3.409, 4.816, 24.084], [-0.398, 8.324, 22.558], [4.851, 8.321, 22.565], [0.066, 6.676, 18.384], [5.219, 3.078, 18.356], [2.407, 4.81, 20.125], [9.093, 0.959, 16.615], [-0.105, 8.29, 20.431], [3.933, 1.481, 16.406], [9.842, 1.653, 12.684], [6.709, 2.105, 16.147], [1.689, 6.896, 11.951], [9.723, 5.863, 14.205], [6.558, 7.401, 16.24], [9.471, 9.926, 14.557], [2.641, 10.114, 18.106], [1.608, 6.533, 16.362], [7.972, 6.549, 18.374], [2.668, 6.6, 18.452], [9.005, 8.569, 16.671], [3.755, 8.082, 16.528], [1.655, 4.826, 14.438], [3.277, 10.022, 15.649], [4.314, 4.289, 14.45], [1.14, 2.547, 16.316], [5.565, 3.151, 11.581]]}, "run_times": ["melt and quench of 2 cells with the learned potential PET-MAD, 64 runs (161 atoms): 2,527 to 5,559 s each on 4 vCPUs (AMD EPYC, Intel Xeon).", "r²SCAN relaxation, 128 runs (161 atoms): 138 to 1,475 s each on 16 vCPUs (AMD EPYC, Intel Xeon).", "HSE06 single point, 4 runs (161 atoms): 414 to 770 s each on 16 vCPUs (AMD EPYC, Intel Xeon)."]}